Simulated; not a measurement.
{"film": "MoSi2", "face": "tetragonal MoSi₂(112)", "precursor": "MoOCl4", "co_reactants": ["SiH3CH3"], "about": "A calculated cycle of thermal atomic layer deposition (ALD), in growth on one face of the film itself, so it says nothing of nucleation on another material. Its values are calculated, and use a measurement only where they say so. The precursor and the process may never have been tried, and volatility wasn't calculated. * marks an adsorbed species, (g) a gas and (s) a solid. Formulas show which atoms are joined, and no multiple bonds.", "caveat": "In rev-vdW-DF2's tests of this slab with Cl, CO and an adatom, a finer k-mesh than the energies' moved an energy of adsorption by up to 0.02 eV (1.8%), a wider cell (where the site was the same) by 0.03 eV (2.3%), and more held layers by 0.09 eV (7.4%), where the percentages are of those energies' mean size. Its outer atoms shift off their symmetric places, in patterns that lie within 0.02 eV a cell of one another. The film is taken to be this form of the crystal, though it may grow in another, or be amorphous.", "series": ["Thermal ALD on tetragonal MoSi₂(112) with SiH3CH3, in which the metal's precursor changes", "Thermal ALD on tetragonal MoSi₂(112) from MoOCl4, in which the co-reactant changes", "Thermal ALD from MoOCl4 and SiH3CH3, in which the film or its face changes"], "conditions": "MoOCl4 at 10 Pa for 2 s, then SiH3CH3 at 100 Pa for 10 s, each followed by 5 s in vacuum.", "method": {"slab": "The slab was cut from the crystal at rev-vdW-DF2's lattice (a = 3.215, c = 7.867 Å), and is 8.3 Å thick, with its lowest 57% of atoms held and Si outermost. In rev-vdW-DF2 it had the lowest surface energy of 19 endings of 9 low-index faces that aren't polar, each in its smallest cell, at chemical potentials midway between those of the film's equilibria with its two neighbouring solids.", "dft": "Plane-wave PAW DFT in our DFT code. Each adsorbed fragment and each step was calculated alone on a slab about 11 to 14 Å wide. Learned potentials proposed poses and paths, and rev-vdW-DF2 gave the structures and the adsorbates' harmonic vibrations. r²SCAN+rVV10, optB88-vdW and RPBE are single points on those. optB88-vdW is close kin to rev-vdW-DF2, so their agreement shows little. RPBE has no dispersion, and can leave a molecule unbound on those structures, which acts as a false barrier to its landing, so its kinetics means little for bulky precursors.", "network": "The steps were listed by rule: the loss of each ligand, the scissions of small fragments, chosen transfers of H and of ligands, and the ways to volatile products. A step outside that list may be faster. A metal complex or silane that any of our cycles doses is taken only in the pose in which it lands, even where a step makes it on the face. Some have a form that is lower by 0.2 to about 2 eV, so such a step can be far too slow. No step here joins C* to C2*, which can matter. ", "rates": "Harmonic transition-state theory, on the adsorbates' own modes less a saddle's lowest, with those under 50 cm⁻¹ raised to that, and ideal gases with their full entropy. There's no tunnelling, and equivalent paths count once. Diffusion and a molecule's landing in its adsorbed state are assumed to have no barrier. An atom joins or leaves a solid, with no barrier, as a bare adatom. On a flat face a lone one usually lies well above the solid, so the last ligand may leave more easily at a real step or island. A metal atom can also do so with one of the face's O, as at a kink, and in a further run with one halogen. Either can give etching, which may or may not be real. Where DFT's layers of a compound film's own elements, or of Al or Zn, gather into islands, atoms also pass straight between those and the solids, which can speed etching as well as growth, though a step's values are a lone adatom's. Other atoms first have to leave theirs.", "simulation": "Our own mean-field rate equations, with 15 sites a nm² and nothing fitted to measurements, ran from the clean face for up to 100 cycles. Residues can go on building up for thousands, so even a growth that isn't marked as still changing may later fall, or stop. By-products never return, one with a metal, Si or B but no C or H leaves no faster than its vapour pressure in that functional allows (where it isn't also a reactant, and the calculated solids and 100 Pa of O2 can make it up; RPBE's is often many powers of ten above the others', and can give false etching), and the face keeps its structure. In a cycle, residues stay on top and block the face, and a solid that their chemical potentials favour is only noted. The precursor was also run by itself, on the steps that all its cycles on this face share, and once more with its metal's carbides, nitrides, oxides and phosphides free to grow and one atomic layer of the film within reach. Any carbon of its own can also become graphite, with no barrier, in a third such run, and in no other. In those three its own O, and its N except on a nitride, are crowded as its other fragments are. No other solid has a surface of its own, so the model can miss the growth of an oxide that ends a real window. The cycles ended sooner only where they repeated exactly, or were very slow to integrate. Any others are marked as still changing if their deposit varied by over 5% plus 0.005 atoms a nm² in the last 30, unless they swing. A swing's mean can depend on the time steps. The metal and each calculated compound of the film's two elements can grow, with no barrier to nucleation or to mixing, though a bare metal atom reaches a compound only through its pure solid, and one atomic layer of the earlier film can react in each cycle, or in the whole of a reactant's run by itself. Many windows rest on that depth. Si or B that nothing takes up stays adsorbed, so its dose limits itself by assumption. Bare foreign adatoms that are under 1e-20 a site name no solid, unless the face also holds islands of them, or bare carbon chains.", "crowding": "A fragment's binding weakens as in DFT's layers of it, or of one with the same two or more atoms other than H, and steeply beyond the densest, which a small cell can make too sharp for a large ligand. Any other, and NH3, is raised by the layer's spreading pressure times its van der Waals footprint, and if it's volatile by at most its binding. Any attraction in DFT's layers is left out, unless single atoms gather into islands. A gas with a calculated vapour pressure counts as volatile above 1e-4 Pa, a sharp switch that can itself start or stop the growth. Only this cycle's own layers lend their curves, so another cycle on this face may crowd the same fragment differently. A molecule that may lie on top of the layer takes almost no room, so one that evaporates slowly can pile up past a layer. A metal complex's saddle is raised as its reactants are, and any other by the mean of its two sides. There are no hydrogen bonds between unlike species, so NH3 and H2O are hindered too much. In 5678 of our rev-vdW-DF2 calculations of a fragment or a saddle in a layer of another, made after this rule was chosen, the mean rise was 0.52 eV, and 0.80 eV by this rule, whose mean error was 0.50 eV (77% of the rises' mean size). 40% of those layers were of O, CO, Cl or F, and 75% on pure metals. A full layer can jam, since a step's products need their whole size in it, which can give a false lack of growth. Growth can be very sensitive to those sizes: making one residue 7% smaller cut one cycle's a hundredfold, and giving fragments that differ only in H their own sizes, in place of one, moved some onsets by over 200 K, in several functionals alike. The model also assumes that H crowds only H, that bare metal atoms crowd only each other, that a co-reactant's own O, N, halogen, Si, B, Al or Zn species crowd only each other (but for O beside a halide or oxide precursor), and that all the rest crowd each other. In DFT's layers those groups do crowd each other. The assumption stands in for a real layer's defects and for reactions on top of it, so the groups' amounts can add up to more than a real face holds. One further run has a single group."}, "checks_against_measurements": ["This model missed our pass mark against published processes (70% of each outcome right, and temperatures within 50 K, better than guessing their median and 75% in order). So did an earlier version, whose cases guided its changes. It ran at its own doses, on flat faces, and is fitted to no case, but wasn't built blind to any. Growth counted, self-limited or not, at any temperature that the paper tried, unless one foreign solid stayed favoured. The figures are rev-vdW-DF2's. Its new cases are too few for a pass. Of 6 processes that grew the metal, it grew it in 3, but all of those are just old cases with one more dose. In 6 that grew an oxide or a nitride, it grew no metal, but nothing else either. For 7 precursors, its temperatures of decomposition were a mean 219 K from the published ones (42% of the absolute temperature; +162 K with its sign), or 120 K (23%; +40 K) if their carbon can become graphite, against 85 K for guessing their median. Many of the published ones are only upper bounds, and one is disputed. On the old cases, which are no test of the changes, it grew the metal in 19 of the 24 that did (RPBE in 4, and rev-vdW-DF2 in 2 if every adsorbate crowds every other), and wrongly in 3 of the 11 that didn't. It was off by 78 K (16%; +58 K) in 18 lowest reported temperatures of growth, against 47 K for guessing, and by 267 K (50%; +255 K) in 8 of decomposition, or 126 K (24%; +37 K) with graphite, against 86 K. Temperatures outside 50 to 650 °C count as those ends, and without graphite 9 of the 15 precursors didn't decompose below 650 °C. Most of the processes that grew the metal burn the ligands of Ru, Rh or Ir, and none confirms the model's growth from a chloride, or of a silicide or an aluminide.", "Against the tabulated enthalpies of 26 whole reactions of 12 precursors (halides, carbonyls and RuO₄), for each molecule of precursor, the mean absolute error was 1.57 eV (47% of the mean size) in rev-vdW-DF2, 1.59 (47%) in r²SCAN+rVV10, 1.94 (57%) in optB88-vdW and 1.76 (52%) in RPBE. Every one was too far uphill in every method, so the methods' spread doesn't show this error. VASP repeated three of them in all but RPBE, and was a further 0.05 to 0.36 eV uphill (2% to 13% of the error). In rev-vdW-DF2, 93 differences between them of over 0.3 eV (5.1 on average) were 15% off, and 95% had the right sign. So rev-vdW-DF2 missed our pass mark (0.5 eV and 15%). For 3 that burn two precursors' ligands, the mean absolute error was 5.53 eV (8.9% of the mean size) in rev-vdW-DF2, 4.46 (7.1%) in r²SCAN+rVV10, 5.67 (9.1%) in optB88-vdW and 4.88 (7.8%) in RPBE. So rev-vdW-DF2 missed our pass mark (the same).", "Against 15 barriers of small molecules on Ru, Rh, Ir and NiAl, derived from measurements (three are those of functionals that match molecular beams, one of them RPBE), the mean absolute error was 0.41 eV (46% of the mean size) in rev-vdW-DF2, 0.50 (55%) in r²SCAN+rVV10, 0.35 (39%) in optB88-vdW and 0.16 (18%) in RPBE. On average rev-vdW-DF2 put the 7 from the gas 0.56 eV (77%) too low, the 5 splittings on the surface 0.29 eV (31%) too low and the 3 recombinations 0.28 eV (22%) too high. In rev-vdW-DF2, 29 differences between them of over 0.2 eV (0.87 on average) were 58% off, and 86% had the right sign. So rev-vdW-DF2 missed our pass mark (0.2 eV and 25%, with differences under 50% off and 85% right in sign). RPBE met it. Trends between faces are barely tested. No measured case had a halogen, a precursor or a large ligand, or was on Mo or a silicide.", "Against 9 binding energies of H, O and small molecules on Ru, Rh and Ir, derived from measurements, the mean absolute error was 0.33 eV (29% of the mean size) in rev-vdW-DF2, 0.49 (43%) in r²SCAN+rVV10, 0.33 (29%) in optB88-vdW and 0.29 (25%) in RPBE. In rev-vdW-DF2, all of them were too strong. RPBE's error is mostly that of NH₃ and two alkanes, which it binds too weakly or not at all. In rev-vdW-DF2, 7 differences between them of over 0.2 eV (0.61 on average) were 25% off, and 100% had the right sign. So rev-vdW-DF2 missed our pass mark (0.2 eV and 25%, with differences under 50% off and 85% right in sign). Trends between faces are barely tested. No measured case had a halogen, a precursor or a large ligand, or was on Mo or a compound."], "this_network": {"fragments": 77, "steps": {"with a saddle": 118, "with no saddle on their lowest proposed path": 6, "with an estimated top": 4, "dropped, since a fragment of theirs falls apart by itself": 1}, "layers": 16}, "how_steps_are_given": "Each functional's list is the reaction energy and the barrier (electronic, in eV), and log10 of the rate constant per second at 200, 300 and 400 °C. All are for the bare face, and count from reactants that lie apart, so crowding changes them. A rate is the constant times each reactant's coverage, and a landing's is for one site at its dose's pressure. The bonds and the prefactor are rev-vdW-DF2's, and the prefactor goes with the electronic barrier at 300 °C. The lists of fastest steps rank only scissions, chosen transfers and desorption, and not additions or most other reverse steps, which may be faster.", "cycle": {"simulation": "rev-vdW-DF2's at 575 °C", "outcome": "self-limited growth, with solid SiO2 favoured", "its last cycle's balance for each Mo atom, to two figures, without traces but with side reactions, which an endless supply of gas can make huge": "17 MoOCl4(g) + 14 SiH3CH3(g) → MoSi2(s) + 1.2 MoCl4(g) + 15 MoOCl3(g) + 9.4 SiCl2(g) + 2.2 SiO(g) + 20 H2(g) + 14 CH3(g)", "route": "One closed route along that cycle's net flows, for one unit of MoSi2. Others run beside it, so its net reaction needn't be the balance.", "net": {"reaction": "MoOCl4(g) + 5 SiH3CH3(g) → MoSi2(s) + 2 SiCl2(g) + SiO(g) + 15/2 H2(g) + 5 CH3(g)", "electronic energy, and free energy at 200, 300 and 400 °C with each gas at 1 bar, in eV": {"rev-vdW-DF2": [10.97, 4.16, 2.94, 1.7], "r²SCAN+rVV10": [11.21, 4.39, 3.17, 1.93], "optB88-vdW": [11.35, 4.54, 3.31, 2.08], "RPBE": [10.72, 3.9, 2.68, 1.44]}, "agreement": "The functionals agree on the sign at 300 °C, where they differ by up to 0.63 eV, or 21% of its mean size.", "by_other_methods": {"about": "Enthalpy at 298 K, partly from measurement. The gases and the solid's free atoms are in each method, in Gaussians, with rev-vdW-DF2's vibrations. The atoms condense by their elements' measured enthalpies of sublimation (CRC Handbook, 2000), and a compound forms from its elements in rev-vdW-DF2. It has no spin–orbit coupling, whose lowering of a heavy atom would put deposition further downhill. No rate or simulation uses it. Against the tabulated enthalpies of 12 reductions of gaseous halides and oxides by H₂, the mean absolute error was 0.46 eV (20% of the mean size) in ωB97M-V, 0.55 (23%) in ωB97M(2) and 0.35 (15%) in CCSD(T). So ωB97M-V missed our pass mark (0.5 eV and 15%). On the 26 reactions by which the slabs' methods were checked, the mean absolute error was 0.72 eV (21% of the mean size) in ωB97M-V, 0.85 (25%) in ωB97M(2) and 0.32 (9.4%) in CCSD(T). On the 3 that burn ligands, the mean absolute error was 1.68 eV (2.7% of the mean size) in ωB97M-V, 1.68 (2.7%) in ωB97M(2) and 0.32 (2.1%) in CCSD(T) (on the 1 that gave a value). No scored case had Rh or Ir.", "enthalpy_at_25_°C_eV": {"CCSD(T)": 8.75, "ωB97M-V": 8.71, "ωB97M(2)": 9.69}}}, "doses": [{"dose": "MoOCl4", "sum": "MoOCl4(g) + 13/5 Si* → 1/5 Mo5Si3(s) + 2 SiCl2(g) + O*", "steps": [{"step": "MoOCl4(g) → MoOCl4*", "rev-vdW-DF2": [-2.91, 0.0, 3.7, 3.7, 3.6], "r²SCAN+rVV10": [-3.27, 0.0, 3.7, 3.7, 3.6], "optB88-vdW": [-2.97, 0.0, 3.7, 3.7, 3.6], "RPBE": [-1.55, 0.0, 3.7, 3.7, 3.6]}, {"step": "MoOCl4* → MoOCl3* + Cl*, with no saddle by assumption", "note": "Many starts of MoOCl4* fell apart as they relaxed on the learned potential PET-MAD, so the simulation lets it split and rejoin with no saddle, beside any path that has one. DFT didn't test that.", "reaction_energy_eV": {"rev-vdW-DF2": -1.36, "r²SCAN+rVV10": -1.49, "optB88-vdW": -1.27, "RPBE": -1.09}}, {"step": "MoOCl3* → MoOCl2* + Cl*", "rev-vdW-DF2": [-0.94, 0.04, 12.1, 12.2, 12.2], "r²SCAN+rVV10": [-1.12, 0.03, 12.3, 12.3, 12.3], "optB88-vdW": [-0.94, 0.01, 12.4, 12.4, 12.4], "RPBE": [-1.19, 0.0, 12.7, 12.7, 12.6], "bonds_at_the_saddle": "Mo–Cl 3.07 Å", "log10_prefactor": 12.5}, {"step": "MoOCl2* → MoOCl* + Cl*", "rev-vdW-DF2": [-0.75, 0.14, 11.3, 11.5, 11.7], "r²SCAN+rVV10": [-0.74, 0.14, 11.3, 11.5, 11.7], "optB88-vdW": [-0.78, 0.1, 11.6, 11.8, 12.0], "RPBE": [-1.07, 0.04, 12.3, 12.4, 12.5], "bonds_at_the_saddle": "Mo–Cl 3.20 Å", "log10_prefactor": 12.7}, {"step": "MoOCl* → MoCl* + O*", "rev-vdW-DF2": [-0.06, 1.03, 2.2, 4.1, 5.4], "r²SCAN+rVV10": [0.0, 1.19, 0.4, 2.6, 4.2], "optB88-vdW": [-0.08, 1.0, 2.5, 4.3, 5.6], "RPBE": [-0.03, 1.14, 0.9, 3.1, 4.5], "bonds_at_the_saddle": "Mo–O 2.26 Å", "log10_prefactor": 13.1}, {"step": "MoCl* → Mo* + Cl*", "rev-vdW-DF2": [0.62, 1.07, 1.0, 2.9, 4.3], "r²SCAN+rVV10": [0.63, 1.17, -0.2, 2.0, 3.5], "optB88-vdW": [0.62, 1.07, 1.0, 2.9, 4.3], "RPBE": [0.61, 1.15, 0.1, 2.2, 3.7], "bonds_at_the_saddle": "Mo–Cl 2.97 Å", "log10_prefactor": 12.3}, {"step": "Cl* + Si* → SiCl*", "times": "2", "rev-vdW-DF2": [0.59, 0.89, 3.0, 4.7, 5.8], "r²SCAN+rVV10": [0.56, 1.07, 1.0, 3.0, 4.4], "optB88-vdW": [0.61, 0.84, 3.6, 5.1, 6.2], "RPBE": [0.62, 0.97, 2.2, 4.0, 5.2], "bonds_at_the_saddle": "Si–Cl 2.22 Å", "log10_prefactor": 12.5}, {"step": "SiCl* + Cl* → SiCl2*", "times": "2", "rev-vdW-DF2": [0.26, 0.56, 6.3, 7.3, 8.1], "r²SCAN+rVV10": [0.31, 0.68, 5.0, 6.3, 7.1], "optB88-vdW": [0.18, 0.5, 6.9, 7.8, 8.5], "RPBE": [0.37, 0.69, 4.9, 6.2, 7.1], "bonds_at_the_saddle": "Cl–Si 2.32 Å", "log10_prefactor": 12.2}, {"step": "SiCl2* → SiCl2(g)", "times": "2", "rev-vdW-DF2": [2.14, 2.14, -4.7, -1.0, 1.7], "r²SCAN+rVV10": [2.51, 2.51, -8.7, -4.2, -1.1], "optB88-vdW": [2.11, 2.11, -4.4, -0.7, 1.8], "RPBE": [1.42, 1.42, 3.0, 5.4, 7.0], "log10_prefactor": 17.9}, {"step": "Mo* → Mo(s)", "reaction_energy_eV": {"rev-vdW-DF2": -0.7, "r²SCAN+rVV10": -0.64, "optB88-vdW": -0.71, "RPBE": -0.48}}, {"step": "5/3 Mo(s) + Si* → 1/3 Mo5Si3(s)", "times": "3/5", "reaction_energy_eV": {"rev-vdW-DF2": -1.03, "r²SCAN+rVV10": -1.2, "optB88-vdW": -0.97, "RPBE": -1.04}}]}, {"dose": "SiH3CH3", "sum": "1/5 Mo5Si3(s) + 5 SiH3CH3(g) + O* → MoSi2(s) + SiO(g) + 15/2 H2(g) + 5 CH3(g) + 13/5 Si*", "steps": [{"step": "SiH3CH3(g) → SiH3CH3*", "times": "5", "rev-vdW-DF2": [-0.32, 0.0, 5.1, 5.0, 5.0], "r²SCAN+rVV10": [-0.32, 0.0, 5.1, 5.0, 5.0], "optB88-vdW": [-0.38, 0.0, 5.1, 5.0, 5.0], "RPBE": [0.14, 0.14, 1.5, 1.9, 2.3]}, {"step": "SiH3CH3* → SiH2CH3* + H*", "times": "5", "rev-vdW-DF2": [-1.07, 0.37, 8.4, 8.9, 9.3], "r²SCAN+rVV10": [-1.24, 0.36, 8.4, 9.0, 9.3], "optB88-vdW": [-1.06, 0.45, 7.5, 8.2, 8.7], "RPBE": [-1.1, 0.51, 6.9, 7.7, 8.3], "bonds_at_the_saddle": "Si–H 1.69 Å", "log10_prefactor": 12.2}, {"step": "SiH2CH3* → SiHCH3* + H*", "times": "5", "rev-vdW-DF2": [-0.33, 0.26, 8.9, 9.3, 9.6], "r²SCAN+rVV10": [-0.43, 0.24, 9.1, 9.5, 9.7], "optB88-vdW": [-0.26, 0.38, 7.6, 8.2, 8.7], "RPBE": [-0.14, 0.48, 6.6, 7.4, 8.0], "bonds_at_the_saddle": "Si–H 1.82 Å", "log10_prefactor": 11.6}, {"step": "SiHCH3* → SiCH3* + H*", "times": "5", "rev-vdW-DF2": [-0.26, 0.63, 6.6, 7.7, 8.5], "r²SCAN+rVV10": [-0.34, 0.66, 6.2, 7.4, 8.2], "optB88-vdW": [-0.17, 0.65, 6.3, 7.4, 8.3], "RPBE": [-0.31, 0.59, 7.0, 8.0, 8.8], "bonds_at_the_saddle": "Si–H 2.39 Å", "log10_prefactor": 13.2}, {"step": "SiCH3* → CH3* + Si*", "times": "5", "rev-vdW-DF2": [-0.4, 1.03, 2.2, 4.1, 5.4], "r²SCAN+rVV10": [-0.34, 1.13, 1.1, 3.1, 4.6], "optB88-vdW": [-0.42, 1.04, 2.1, 3.9, 5.3], "RPBE": [-0.43, 1.05, 2.0, 3.9, 5.2], "bonds_at_the_saddle": "C–Si 2.12 Å", "log10_prefactor": 13.1}, {"step": "1/7 Mo5Si3(s) + Si* → 5/7 MoSi2(s)", "times": "7/5", "reaction_energy_eV": {"rev-vdW-DF2": -0.59, "r²SCAN+rVV10": -0.69, "optB88-vdW": -0.53, "RPBE": -0.58}}, {"step": "CH3* → CH3(g)", "times": "5", "rev-vdW-DF2": [2.84, 2.84, -12.7, -7.7, -4.2], "r²SCAN+rVV10": [2.8, 2.8, -12.2, -7.3, -3.9], "optB88-vdW": [2.82, 2.82, -12.5, -7.5, -4.1], "RPBE": [2.48, 2.48, -8.9, -4.6, -1.5], "log10_prefactor": 17.3}, {"step": "Si* + O* → SiO*", "rev-vdW-DF2": [-0.06, 0.78, 4.6, 6.1, 7.1], "r²SCAN+rVV10": [-0.08, 0.9, 3.3, 4.9, 6.1], "optB88-vdW": [-0.05, 0.71, 5.3, 6.6, 7.6], "RPBE": [-0.17, 0.78, 4.5, 6.0, 7.0], "bonds_at_the_saddle": "O–Si 2.95 Å", "log10_prefactor": 12.9}, {"step": "SiO* → SiO(g)", "rev-vdW-DF2": [2.44, 2.44, -9.0, -4.6, -1.5], "r²SCAN+rVV10": [2.8, 2.8, -12.8, -7.7, -4.2], "optB88-vdW": [2.32, 2.32, -7.7, -3.5, -0.6], "RPBE": [1.97, 1.97, -4.0, -0.4, 2.0], "log10_prefactor": 16.9}, {"step": "2 H* → H2*", "times": "15/2", "rev-vdW-DF2": [0.98, 1.68, -3.9, -0.9, 1.2], "r²SCAN+rVV10": [1.19, 1.86, -5.8, -2.5, -0.1], "optB88-vdW": [1.0, 1.76, -4.7, -1.6, 0.6], "RPBE": [0.97, 1.75, -4.6, -1.5, 0.7], "bonds_at_the_saddle": "H–H 0.95 Å", "log10_prefactor": 13.8}, {"step": "H2* → H2(g)", "times": "15/2", "rev-vdW-DF2": [0.06, 0.06, 11.5, 11.4, 11.4], "r²SCAN+rVV10": [0.06, 0.06, 11.5, 11.5, 11.4], "optB88-vdW": [0.08, 0.08, 11.3, 11.3, 11.2], "RPBE": [-0.02, 0.0, 12.3, 12.1, 12.0], "log10_prefactor": 12.0}]}]}, "competing_reactions": {"fastest_steps_of_each_reactant_and_ligand": {"MoOCl4*": [{"step": "MoOCl4* → MoOCl3* + Cl*, with no saddle by assumption", "values": "as above"}, {"step": "MoOCl4* → MoOCl3* + Cl*", "rev-vdW-DF2": [-1.36, 0.19, 10.8, 11.2, 11.4], "r²SCAN+rVV10": [-1.49, 0.17, 11.0, 11.3, 11.5], "optB88-vdW": [-1.27, 0.18, 10.9, 11.2, 11.4], "RPBE": [-1.09, 0.07, 12.1, 12.2, 12.3], "bonds_at_the_saddle": "Mo–Cl 3.25 Å", "log10_prefactor": 12.8}, {"step": "MoOCl4* → MoCl4* + O*", "note": "Its top isn't a converged saddle, but is held where a learned potential's was. In DFT further bonds parted beyond its top.", "rev-vdW-DF2": [-0.35, 0.25, 9.7, 10.2, 10.5], "r²SCAN+rVV10": [-0.48, 0.14, 10.9, 11.1, 11.3], "optB88-vdW": [-0.38, 0.18, 10.5, 10.8, 11.0], "RPBE": [-0.08, 0.64, 5.6, 6.7, 7.6], "log10_prefactor": 12.3}, {"step": "MoOCl4* → MoOCl4(g)", "rev-vdW-DF2": [2.91, 2.91, -13.0, -7.8, -4.2], "r²SCAN+rVV10": [3.27, 3.27, -16.9, -11.0, -6.9], "optB88-vdW": [2.97, 2.97, -13.7, -8.3, -4.6], "RPBE": [1.55, 1.55, 1.5, 4.1, 6.0], "log10_prefactor": 17.8}], "SiH3CH3*": [{"step": "SiH3CH3* → SiH3CH3(g)", "rev-vdW-DF2": [0.32, 0.32, 11.8, 12.2, 12.4], "r²SCAN+rVV10": [0.32, 0.32, 11.8, 12.2, 12.4], "optB88-vdW": [0.38, 0.38, 11.1, 11.6, 12.0], "RPBE": [-0.14, 0.0, 13.0, 13.1, 13.1], "log10_prefactor": 15.0}, {"step": "SiH3CH3* → SiH2CH3* + H*", "values": "as above"}, {"step": "SiH3CH3* → SiH3* + CH3*", "rev-vdW-DF2": [-1.09, 1.24, -1.8, 0.4, 2.0], "r²SCAN+rVV10": [-1.25, 1.25, -1.9, 0.4, 2.0], "optB88-vdW": [-1.08, 1.35, -2.9, -0.5, 1.2], "RPBE": [-1.08, 1.48, -4.3, -1.6, 0.3], "bonds_at_the_saddle": "C–Si 2.22 Å", "log10_prefactor": 11.4}]}, "the_precursor_alone": {"about": "One dose and purge of the precursor on the clean face at 400 °C, in rev-vdW-DF2's simulation.", "gases_given_off_less_taken_up_per_nm2": {"MoOCl4(g)": -190, "MoOCl3(g)": 180, "Cl2(g)": 65, "MoCl4(g)": 13, "SiCl2(g)": 5.6, "SiCl4(g)": 4.4}, "left_on_each_nm2": {"O*": 8.1, "Cl*": 3.4}, "doubt": "For its gases to leave at 400 °C, the model's crowding has to weaken their binding: Cl2's by at least 2.5 eV. On a real face they may stay, or react in another way.", "one_of_its_routes": "MoOCl4(g) → MoOCl3(g) + 1/2 Cl2(g)", "steps": [{"step": "MoOCl4(g) → MoOCl4*", "values": "as above"}, {"step": "MoOCl4* → MoOCl3* + Cl*, with no saddle by assumption", "values": "as above"}, {"step": "MoOCl3* → MoOCl3(g)", "rev-vdW-DF2": [3.14, 3.14, -13.4, -7.7, -3.8], "r²SCAN+rVV10": [3.37, 3.37, -15.8, -9.7, -5.5], "optB88-vdW": [3.08, 3.08, -12.7, -7.2, -3.3], "RPBE": [1.42, 1.42, 4.9, 7.4, 9.1], "log10_prefactor": 19.9}, {"step": "2 Cl* → Cl2(g)", "times": "1/2", "note": "No minimum was found for Cl2*, whose pieces stand for it.", "rev-vdW-DF2": [4.72, 4.72, -34.5, -25.9, -19.8], "r²SCAN+rVV10": [5.14, 5.14, -38.9, -29.5, -22.9], "optB88-vdW": [4.8, 4.8, -35.3, -26.5, -20.4], "RPBE": [4.32, 4.32, -30.2, -22.3, -16.8], "log10_prefactor": 15.7}]}, "by_thermodynamics": {"about": "Each reactant's most favourable overall reaction by itself or with the film, whatever its rate, among the calculated solids and this network's gases, by rev-vdW-DF2's free energy at 300 °C.", "MoOCl4": {"reaction": "3/2 MoSi2(s) + MoOCl4(g) → 1/2 Mo5Si3(s) + 1/2 SiO2(s) + SiCl4(g)", "electronic energy, and free energy at 200, 300 and 400 °C with each gas at 1 bar, in eV": {"rev-vdW-DF2": [-3.5, -3.35, -3.32, -3.3], "r²SCAN+rVV10": [-3.98, -3.83, -3.8, -3.78], "optB88-vdW": [-3.7, -3.55, -3.52, -3.5], "RPBE": [-3.07, -2.92, -2.89, -2.87]}, "agreement": "The functionals agree on the sign at 300 °C, where they differ by up to 0.91 eV, or 27% of its mean size."}, "SiH3CH3": {"reaction": "SiH3CH3(g) → SiC(s) + 3 H2(g)", "electronic energy, and free energy at 200, 300 and 400 °C with each gas at 1 bar, in eV": {"rev-vdW-DF2": [-0.01, -1.2, -1.38, -1.57], "r²SCAN+rVV10": [0.08, -1.11, -1.29, -1.48], "optB88-vdW": [0.03, -1.17, -1.35, -1.53], "RPBE": [0.6, -0.59, -0.77, -0.96]}, "agreement": "The functionals agree on the sign at 300 °C, where they differ by up to 0.61 eV, or 51% of its mean size."}}, "decomposition_in_the_gas": {"method": "Single points in Gaussian bases in our DFT code, on PBE0-D3(BJ) structures, for the single steps that a search with the learned potential OrbMol-v2 found likeliest. Saddles have transition-state theory's rates, and bonds that break without one a ceiling, from rejoining at every collision. The rates are for 10 Pa of the vapour in 100 Pa of N2, and are forward ones alone, so less is lost where the products rejoin. Surfaces, chains and routes of several steps aren't counted, and can be far faster. Against 5 measured rates of silanes' and aluminium alkyls' eliminations at high pressure, the rates were off by a mean factor of 18.1 in ωB97M-V, 19.8 in PBE0-D3(BJ) and 86.0 in r²SCAN-D4. As free-energy barriers, in ωB97M-V, 8 differences between them of over 0.2 eV (0.68 on average) were 29% off, and 100% had the right sign. So ωB97M-V missed our pass mark (tenfold, with differences under 50% off and 85% right in sign). No transition metal's rate was checked, nor the slowing at low pressure. These rates aren't in the simulation.", "MoOCl4": {"fastest_at_400_°C": "MoOCl4 → MoOCl3 + Cl", "log10 of a ceiling on the calculated channels' forward rate per second at 200, 300 and 400 °C": {"ωB97M-V": [-3.8, -0.9, 1.0], "PBE0-D3(BJ)": [-5.6, -2.3, -0.1], "r²SCAN-D4": [-8.2, -4.3, -1.8], "ωB97M(2)": [-5.7, -2.4, -0.2], "CCSD(T)": [-4.7, -1.6, 0.4]}}, "SiH3CH3": {"fastest_at_400_°C": "SiH3CH3 → SiHCH3 + H2", "doubts": ["This molecule is one of the check's. At 915 °C and high pressure, ωB97M-V's rate for single molecules is 1.8 times too slow."], "log10 of the calculated channels' forward rate per second at 200, 300 and 400 °C": {"ωB97M-V": [-14.1, -9.2, -5.7], "PBE0-D3(BJ)": [-12.9, -8.2, -4.9], "r²SCAN-D4": [-12.6, -7.9, -4.7], "ωB97M(2)": [-15.1, -10.0, -6.4], "CCSD(T)": [-14.6, -9.5, -6.0]}}}}, "simulated_growth": {"about": "Simulated every 25 °C. Growth is the metal's atoms a nm² in the last cycle, and counts from 0.15. It's unlimited, as in chemical vapour deposition, if it's over 30 or if a dose of the precursor by itself still deposits over a quarter as much after 200 to 1,900 s of it, on the shared steps, which lack any traps or routes that this cycle's add. That deposit may then still be changing, by tenfold or more. What one reactant deposits otherwise is named at about that share, and etching is a net loss of the metal. Such rates assume an endless supply of gas. Self-limited growth needn't be saturated, since the cycle may clear the residues that stop a reactant by itself. A window is where growth is self-limited, the metal's share of the deposit is within 9 at.% of the film's, the precursor doesn't go on depositing with its residues, and no foreign solid is named. One is named only if it's favoured at the end of every dose (in unlimited growth, of the precursor's), among the elements and the incomplete set of compounds, nearly all binary, that were calculated. The face also has to hold over one atom a nm² of each of its foreign elements, even if only in whole ligands, so a solid may be favoured within a window too. Of several, the one that gains most for each of its atoms is named, though another may be more stable. Where the cycles swing, and no solid passes that test in all of them, one that passes it in over half of them is named. All four functionals put every checked deposition from a halide, a carbonyl or RuO4 too far uphill, by about half of its enthalpy's mean size, so a lack of growth, or etching, may be false even where they agree.", "doubt": "SiO leaves as fast as its vapour pressure in the model allows at 550 to 650 °C in rev-vdW-DF2; 550 to 650 °C in optB88-vdW; 425 to 450 °C in RPBE. That rate is an upper bound, and the pressure can be several powers of ten off, so any etching, onset or end of growth there is unsure. At 350 °C in rev-vdW-DF2 the cycles don't settle, but swing, and their mean is given. Such swings need the model's uniform layer, and may not be real. Up to 400 °C the film is etched as MoOCl3 in only some functionals (175 to 400 °C in RPBE), so that may be their error. Near or below the simulated amounts of Cl* and O*, DFT's layers rebuild the face or react, so their saturation is unsure, and a real face may go on reacting.", "rev-vdW-DF2": {"outcomes": {"50 to 175 °C": "no growth of MoSi2, with solid SiO2 favoured", "200 to 300 °C": "no growth of MoSi2, with solid C favoured", "325 to 550 °C": "no growth of MoSi2, with solid SiO2 favoured", "625 to 650 °C": "etching; a dose converts or removes nearly all of the main solid within reach, so the amounts may depend on that assumed depth"}, "°C": [100, 150, 200, 250, 300, 350, 400], "Mo in a cycle": [0, 0, 0, 0, 0, 0.049, 0], "Si in a cycle": [-0.014, -0.0054, 0, 0, 0, 0.097, 0.032], "Mo from the precursor alone": [0, 0, -0.024, "etches all within reach", "etches all within reach", "etches all within reach", "etches all within reach"], "still_changing_in_the_last_cycle": "100 to 125, 175, 325 and 375 to 400 °C", "where_the_film_loses_almost_only_Si,_which_can't_last": "75 °C", "where_the_layer_swings_from_cycle_to_cycle_so_that_the_last_ones'_mean_is_given": "350 °C", "at_400_°C_where_the_cycles_give_no_growth": {"left_on_each_nm2": {"O*": 15, "SiCH3*": 5.5, "SiO*": 0.55}, "most_limiting_step": "None was confirmed. Making H* + O* → OH* ten times faster both ways raises the growth a few cycles later from 2.6e-07 to 9.4e-07, the most of 12 tried that pile up no residue, but that gain fades. Over the last 20 of 200 more cycles the mean growth is about 0 with that haste, and about 0 without. No other step was followed so long."}}, "r²SCAN+rVV10": {"outcomes": {"50 to 650 °C": "no growth of MoSi2, with solid SiO2 favoured"}, "°C": [100, 150, 200, 250, 300, 350, 400], "Mo in a cycle": [0, 0, 0, 0, 0, 0, 0], "Si in a cycle": [0, 0, 0, 0, 0, 0, 0], "Mo from the precursor alone": [0, 0, 0, 0, 0, 0, "etches all within reach"], "still_changing_in_the_last_cycle": "500 °C", "at_400_°C_where_the_cycles_give_no_growth": {"left_on_each_nm2": {"O*": 15, "SiCH3*": 4.0, "SiCl2CH3*": 0.58, "SiClCH3*": 0.43}}}, "optB88-vdW": {"outcomes": {"50 °C": "no growth of MoSi2, with solid MoCl2 favoured", "75 to 575 °C": "no growth of MoSi2, with solid SiO2 favoured", "600 °C": "self-limited growth, with solid SiO2 favoured", "625 °C": "self-limited growth, with solid SiO2 favoured; a dose converts or removes nearly all of the main solid within reach, so the amounts may depend on that assumed depth", "650 °C": "etching; a dose converts or removes nearly all of the main solid within reach, so the amounts may depend on that assumed depth"}, "°C": [100, 150, 200, 250, 300, 350, 400], "Mo in a cycle": [0, 0, 0, 0, 0, 0, 0], "Si in a cycle": [0, 0, 0, 0, 0, 0, 0.0074], "Mo from the precursor alone": [0, 0, 0, 0, "etches all within reach", "etches all within reach", "etches all within reach"], "still_changing_in_the_last_cycle": "350 to 375 °C", "where_the_film_loses_almost_only_Si,_which_can't_last": "50 °C", "at_400_°C_where_the_cycles_give_no_growth": {"left_on_each_nm2": {"O*": 15, "SiCH3*": 4.9, "SiO*": 1.2}}}, "RPBE": {"outcomes": {"50 to 150 °C": "no growth of MoSi2, with solid SiO2 favoured", "175 to 250 °C": "etching, with solid SiO2 favoured", "275 °C": "etching, with solid SiO2 favoured; a dose converts or removes nearly all of the main solid within reach, so the amounts may depend on that assumed depth", "300 to 650 °C": "etching; a dose converts or removes nearly all of the main solid within reach, so the amounts may depend on that assumed depth"}, "°C": [100, 150, 200, 250, 300, 350, 400], "Mo in a cycle": [-0.0096, -0.066, -0.6, -1.4, -5.0, -5.0, -5.0], "Si in a cycle": [-0.019, -0.13, -1.2, -2.8, -10, -10, -10], "Mo from the precursor alone": [0, "etches all within reach", "etches all within reach", "etches all within reach", "etches all within reach", "etches all within reach", "etches all within reach"], "still_changing_in_the_last_cycle": "150 °C", "at_150_°C_where_the_cycles_give_no_growth": {"left_on_each_nm2": {"O*": 13, "SiCl3*": 3.2}}}, "rev-vdW-DF2, if every adsorbate crowds every other": {"50 to 550 °C": "no growth of MoSi2, with solid SiO2 favoured", "575 to 650 °C": "etching; a dose converts or removes nearly all of the main solid within reach, so the amounts may depend on that assumed depth"}, "rev-vdW-DF2, if a metal atom can join or leave the film with one halogen, as at a kink": {"50 to 225 °C": "no growth of MoSi2, with solid SiO2 favoured", "250 to 325 °C": "no growth of MoSi2, with solid C favoured", "350 to 550 °C": "no growth of MoSi2, with solid SiO2 favoured", "575 °C": "self-limited growth, with solid SiO2 favoured", "600 °C": "self-limited growth, with solid SiO2 favoured; a dose converts or removes nearly all of the main solid within reach, so the amounts may depend on that assumed depth", "625 to 650 °C": "etching; a dose converts or removes nearly all of the main solid within reach, so the amounts may depend on that assumed depth"}}, "one_simulated_cycle": {"about": "Cycle 37 of rev-vdW-DF2's simulation at 575 °C, on each nm². Only the largest amounts are given.", "doses": [{"dose": "MoOCl4", "gases_given_off_less_taken_up": {"MoOCl4(g)": -3.7, "MoOCl3(g)": 3.2, "SiCl2(g)": 2.0, "MoCl4(g)": 0.26, "SiO(g)": 0.15, "MoCl3(g)": 0.006}, "left_after_its_purge": {"O*": 15, "SiO*": 5.0}, "change_in_solids": {"MoSi2(s)": -0.069, "Mo5Si3(s)": 0.057}}, {"dose": "SiH3CH3", "gases_given_off_less_taken_up": {"H2(g)": 4.4, "SiH3CH3(g)": -3.0, "CH3(g)": 2.9, "SiO(g)": 0.32}, "left_after_its_purge": {"O*": 14, "SiO*": 4.9, "Si*": 2.4}, "change_in_solids": {"MoSi2(s)": 0.29, "Mo5Si3(s)": -0.057}}]}, "simulated_window_up_to_400_°C": {"rev-vdW-DF2": "none", "r²SCAN+rVV10": "none", "optB88-vdW": "none", "RPBE": "none", "agreement": "No functional has one.", "rev-vdW-DF2, if every adsorbate crowds every other": "none", "rev-vdW-DF2, if a metal atom can join or leave the film with one halogen, as at a kink": "none"}}